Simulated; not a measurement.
{"formula": "Y2Ir2Al", "space_group": "C2/c", "property": "optical response and colour of a metal", "method": {"name": "r²SCAN", "program": "dft", "known_error": "In our tests on 21 metals, its reflectance near 633 nm missed the measured one by 4 percentage points in the median, but by 19 to 28 in copper, TiN and AuAl₂, and in an earlier test by 38 in VN."}, "notes": ["The spectrum is that of independent particles, without local fields or spin–orbit coupling. The free electrons' damping isn't calculated, but taken as 0.1 eV. The transitions between bands are smeared by 0.1 eV, and their lifetimes, which would smooth peaks and dips, are left out.", "A reflectance is a flat surface's at normal incidence, and the colour is that of its mirror reflection in daylight. They and ε are means over polarisations. The film is free-standing and has that mean ε, and the sunlight is AM1.5G. The sphere is far smaller than the wavelength, and a value for a range is a mean over photon energy. The dip is the lowest clear local minimum from 390 to 750 nm, and its place is only rough.", "The lowest plasmon is taken as the first energy at which ε₁ rises through zero with an ε₂ under 2, or under 5 if that zero is sharp. The strongest peak of energy loss can lie far higher. Over 8 eV ε₁ often grazes zero, so the plasmon can be many eV wide, and another zero could have counted. Its energy hasn't been tested against measurement."], "values": {"unscreened_plasma_energy_of_free_electrons_eV": 2.39, "least_unscreened_plasma_energy_over_polarisations_eV": 1.7, "polarisation_of_plasmon_and_onset": "in the direction in which the crystal conducts best", "lowest_plasmon_eV": 14.23, "interband_onset_eV": null, "reflectance_percent": {"450 nm": 46, "550 nm": 43, "633 nm": 51, "650 nm": 52}, "permittivity_at_633_nm": {"ε1": -0.42, "ε2": 16}, "dip_in_reflectance": {"wavelength_nm": 540, "reflectance_percent": 43}, "interband_ε2": {"0.5 eV": 63, "0.75 eV": 42, "1 eV": 33, "1.25 eV": 29, "1.5 eV": 24, "2 eV": 16, "3 eV": 14, "5 eV": 7.1}, "plasmonic_quality_−ε1/ε2_at_633_nm": 0.03, "colour_CIELAB": {"L*": 73, "a*": 4, "b*": -1, "C*": 4}, "sunlight_absorbed_by_an_opaque_piece_percent": 46, "daylight_through_a_10_nm_film_percent": 31, "width_of_hyperbolic_range_eV": 0.0, "absorption_of_a_small_sphere_in_water_um2_per_um3": {"400 to 700 nm": 15, "700 to 1350 nm": 5.4}, "mean_interband_ε2_from_800_to_2500_nm": 37}, "structure": {"cell": {"a": 10.043, "b": 5.472, "c": 7.62, "beta": 103.46}, "sites": [["Y", "8f", 0.1463, 0.1464, 0.1478], ["Ir", "8f", 0.1337, 0.3576, 0.5072], ["Al", "4e", 0, 0.6186, 0.25]], "relaxed_in": "r²SCAN", "starting_structure": "a calculated one from the Alexandria database"}, "ground_state": {"method": "r²SCAN", "program": "dft", "energy_above_hull_meV_per_atom": 8, "magnetic_order": "none"}, "notes_on_the_results": {"notes": ["The free electrons' plasma energy is 2.39 eV (3.0 along c, 2.3 along b and 1.7 perpendicular to the bc plane). The plasmon is given for light polarised in the direction in which the crystal conducts best. That polarisation's ε₁ first rises through zero at 2.07 eV, but with an ε₂ of 15 that is too damped to count as a plasmon. The lowest zero that is sharp, or has little loss, is the plasmon at 14.23 eV.", "For light polarised in the direction in which the crystal conducts best, the ε₂ of the transitions between bands is already over 1 at 0.3 eV, the lowest energy that is looked at, so no onset is given. A clear window, in which it stays under 1 just above the plasmon, is looked for only where the plasmon lies under 5 eV.", "At 633 nm, by axis, ε is −3.0 + 17i at 35° from c, 0.12 + 15i along b and 1.6 + 17i at 48° from a. Depending on the polarisation, the reflectance runs from 49 to 54%, a contrast of 6 points by the unrounded values.", "The absorption of a small sphere of it in water has no strong, clear peak between 0.5 and 5 eV, but rises to 65 μm² per μm³ by 5 eV. The sphere's plasmon needs ε₁ near −3.5 and a small ε₂.", "From 0.3 eV, the lowest energy that is looked at, to 2.20 eV, ε₁ is negative for one polarisation and positive for another, and that is the widest of several such stretches. But to count as hyperbolic it has to be larger in size than ε₂ in both, and no such range is 0.05 eV wide. Within that stretch it comes nearest at 0.37 eV, where ε is −53 + 106i along c and 29 + 60i perpendicular to the bc plane.", "The remaining notes are on the crystal's structure and ground state.", "The crystal lies 8 meV per atom above another structure of this formula, one from OQMD in space group Immm."]}, "run_times": {"this_property": ["r²SCAN single point with independent-particle optics (10 atoms, 300 k-points, 150-point k-mesh for the optics, 160 bands, k·p interpolation between the k-points): 56 s on 16 vCPUs (AMD EPYC)."]}}